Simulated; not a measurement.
{"formula": "TiCoB", "space_group": "Pnma", "property": "relaxed structure and formation energy", "method": {"name": "r²SCAN", "program": "dft", "known_error": "On alloys and other crystals with few anions or none in our tests, it missed measured formation enthalpies by 0.05 eV per atom and volumes by 1.5% on average. Its competing phases and elements may have used any of our builds. Put on one zero, their energies agreed within 0.13 meV per atom in nine of ten, but about one magnetic run in fifty ended in another state."}, "notes": ["A learned potential took the relaxation's first steps, and DFT finished it. No distortion of lower symmetry was looked for, except any that an order of spins or orbitals brings, so the crystal may be unstable against one.", "The hull is built from a list of measured and predicted phases of these elements, in the same method. Most of those were relaxed by a learned potential and then loosely by DFT, which in a few left the potential's cell as it was.", "In our tests the cohesive energies of 22 transition metals missed by 0.4 eV per atom on average, and a compound carries its elements' errors in proportion.", "The states at the Fermi level are averaged over about 0.1 eV.", "The formation energy is relative to ω-Ti (lower in r²SCAN than its usual form), ferromagnetic fcc Co (lower in r²SCAN than its usual form) and α-rhombohedral B.", "r²SCAN puts the magnetic metals Cr, Fe and Co too low in energy beside many of their compounds, so one that has been made can seem unstable, most of all where that element is among its competing phases. In our tests, the formation energies of CoSb, Co₂P, Zr₂Co, HfCo₂, FeGe, FeSi and Cr₃Si lay about 0.1 to 0.2 eV per atom above measured ones, but those of Pt's alloys with Cr or Fe (CrPt₃, FePt, FePt₃ and Fe₃Pt) lay about as far below."], "caution": "Some of these results are doubtful; see the notes after them.", "structure": {"cell": {"a": 5.637, "b": 3.289, "c": 6.613}, "sites": [["Ti", "4c", 0.0267, 0.25, 0.184], ["Co", "4c", 0.153, 0.25, 0.5622], ["B", "4c", 0.2815, 0.25, 0.8802]], "relaxed_in": "r²SCAN", "before_relaxation": {"source": "a calculated one from the Open Quantum Materials Database", "space_group": "Pnma", "cell": {"a": 5.7, "b": 3.273, "c": 6.65}, "sites": [["Ti", "4c", 0.0272, 0.25, 0.1818], ["Co", "4c", 0.1529, 0.25, 0.5635], ["B", "4c", 0.2795, 0.25, 0.8789]]}}, "values": {"formation_energy_eV_per_atom": -0.617, "energy_above_hull_meV_per_atom": 77, "cohesive_energy_eV_per_atom": 5.82, "band_gap_eV": 0.0, "states_at_fermi_level_per_eV_per_atom": 0.54, "unenhanced_sommerfeld_coefficient_mJ_per_K2_per_mol_of_atoms": 1.27, "density_g_per_cm3": 6.37, "volume_Å3_per_atom": 10.22, "magnetic_order": "none", "dimensions_of_bonding": 3, "is_polar": false, "nearest_neighbours_Å": {"Co–B": 2.07, "Ti–B": 2.36}, "neighbours": {"Ti": "5 B (2 at 2.36, 2 at 2.43 and 1 at 2.47 Å), 6 Co at 2.56 to 2.66 Å and 4 Ti at 2.95 Å [1 more B at 3.20 Å]", "Co": "4 B (2 at 2.07, 1 at 2.13 and 1 at 2.22 Å), 2 Co at 2.52 Å and 6 Ti at 2.56 to 2.66 Å [CoB₄ tetrahedron, angles 99 to 119°]", "B": "4 Co (2 at 2.07, 1 at 2.13 and 1 at 2.22 Å) and 5 Ti (2 at 2.36, 2 at 2.43 and 1 at 2.47 Å)"}, "lowest_mixture_of_other_formulas": [{"formula": "TiB2", "space_group": "P6/mmm", "share_of_atoms": 0.5, "formation_energy_eV_per_atom": -1.115, "structure_is_from": "the Materials Project"}, {"formula": "TiCo", "space_group": "Pm-3m", "share_of_atoms": 0.333, "formation_energy_eV_per_atom": -0.408, "structure_is_from": "the Materials Project"}, {"formula": "Co", "share_of_atoms": 0.167}], "energy_above_that_mixture_meV_per_atom": 77}, "notes_on_the_results": {"notes": ["Another structure of this formula, one from OQMD in space group P-62m, lies 60 meV per atom below the crystal. That structure has a formation energy of −0.677 eV per atom and 10.1 Å³ per atom, and is listed with 9 atoms in its primitive cell. On its own mesh of k-points, that structure's gap is zero in r²SCAN.", "No lower state came from starting with parallel or opposed spins."]}, "run_times": {"relaxation_and_ground_state": ["The learned potential PET-OMat, first guess at the structure, which DFT may not use (12 atoms): 6 s on 4 vCPUs (AMD EPYC).", "r²SCAN single point, 9 runs (12 atoms): from 10 s (72 k-points, spin-polarised) to 39 s (270 k-points, spin-polarised, light settings) on 4 vCPUs (Intel Xeon), summing to 3.7 min.", "r²SCAN single point, 3 runs (spin-polarised, light settings): from 9 s (12 atoms, 270 k-points) to 15 s (24 atoms, 128 k-points) on 16 vCPUs, summing to 37 s.", "r²SCAN relaxation (12 atoms, 320 k-points, 8 steps): 19 s on 16 vCPUs (Intel Xeon).", "r²SCAN single point with band energies (12 atoms, 360 k-points, bands at 292 k-points): 5 s on 16 vCPUs (AMD EPYC).", "Together these used 32 vCPU-minutes."]}}